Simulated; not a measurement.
{"formula": "NaScSi2O6", "space_group": "C2/c", "property": "dielectric response", "method": {"name": "r²SCAN perturbation theory, at 0 K", "program": "dft", "known_error": "In our tests against measurements, in r²SCAN, electronic permittivities under 5, in transition metals' compounds, were typically 10% off (4 crystals), and static ones under 20 were 4% off (85, mostly measured at room temperature)."}, "notes": ["The indices and the reflectance, at normal incidence, hold well below the gap and above the vibrations, and the polarisability is by Clausius and Mossotti's relation. A single permittivity is a mean over directions, and the single index and the reflectance follow from the mean electronic permittivity. The principal indices are listed lowest first, and the birefringence is their spread.", "Tensors have x along a and y in the plane of a and b, and a Born tensor is that of the atom at its site's listed position, with a row for each direction of the field. An element's sites are numbered in the structure's order.", "The listed frequencies are harmonic, at Γ and transverse, with each degenerate set given once. Stability away from Γ wasn't calculated.", "The remaining notes are on the crystal's structure and ground state.", "The gap in r²SCAN is typically 20 to 30% too narrow, by our tests."], "values": {"static_permittivity": 8.07, "electronic_permittivity": 2.95, "ionic_permittivity": 5.12, "refractive_index": 1.72, "principal_refractive_indices": [1.7, 1.723, 1.728], "birefringence": 0.029, "reflectance_below_the_gap": 0.07, "electronic_polarisability_Å3_per_formula_unit": 10.7, "static_permittivity_tensor": [[8.76, 0, -0.72], [0, 7.84, 0], [-0.72, 0, 7.61]], "electronic_permittivity_tensor": [[2.97, 0, 0.03], [0, 2.97, 0], [0.03, 0, 2.9]], "born_charges_e": [{"site": "Na", "mean": 1.1, "tensor": [[1.09, 0, -0.02], [0, 1.11, 0], [0.01, 0, 1.11]]}, {"site": "Sc", "mean": 3.7, "tensor": [[3.87, 0, 0.03], [0, 3.77, 0], [-0.03, 0, 3.47]]}, {"site": "Si", "mean": 3.44, "tensor": [[3.36, -0.62, 0.06], [-0.31, 3.43, -0.15], [0.12, -0.05, 3.52]]}, {"site": "O1", "mean": -2.02, "tensor": [[-2.3, 0.43, -0.38], [0.36, -1.63, -0.27], [-0.32, -0.22, -2.12]]}, {"site": "O2", "mean": -1.98, "tensor": [[-2.03, 1.02, 0.02], [0.96, -2.55, 0.04], [-0.02, 0.08, -1.35]]}, {"site": "O3", "mean": -1.85, "tensor": [[-1.52, -0.27, 0.29], [-0.22, -1.69, 0.73], [0.23, 0.73, -2.34]]}], "infrared_active_frequencies_cm-1": [109, 149, 195, 197, 220, 249, 268, 277, 293, 322, 364, 378, 386, 392, 447, 470, 497, 545, 555, 633, 730, 875, 901, 944, 1012, 1016, 1021], "permittivity_that_each_adds": [0.49, 0.05, 0.08, 0.44, 0.13, 0.21, 0.25, 0.03, 0.6, 0.02, 0.44, 0.2, 0.05, 0.08, 0.83, 0.2, 0.02, 0.09, 0.09, 0.06, 0.0, 0.03, 0.26, 0.21, 0.06, 0.18, 0.04], "other_optical_frequencies_cm-1": [100, 123, 136, 169, 170, 191, 218, 222, 250, 276, 292, 311, 322, 349, 356, 375, 384, 470, 491, 517, 554, 565, 665, 747, 874, 945, 966, 985, 1025, 1030], "highest_polar_longitudinal_frequency_cm-1": 1150}, "measured": ["The measured refractive index is 1.715, for light polarised along b, on a single crystal (Ito and Frondel, American Mineralogist, 1968). In this crystal's measurements, a, b and c should be those of about 9.84, 9.05 and 5.35 Å. They haven't been renamed to suit the calculated cell, which may name its axes otherwise, as may the papers.", "An index that is measured with visible or near-infrared light lies above its long-wavelength limit, and the more so the nearer the light is to the gap.", "Measured: refractive index 1.683 (at 589 nm, least principal value, optical measurement)."], "structure": {"cell": {"a": 9.862, "b": 9.043, "c": 5.357, "beta": 107.41}, "sites": [["Na", "4e", 0, 0.1985, 0.25], ["Sc", "4e", 0, 0.6041, 0.25], ["Si", "8f", 0.2088, 0.0872, 0.7541], ["O", "8f", 0.1186, 0.4206, 0.1467], ["O", "8f", 0.1403, 0.2482, 0.6918], ["O", "8f", 0.1496, 0.0068, 0.9777]], "relaxed_in": "r²SCAN", "starting_structure": "a measured one from the Crystallography Open Database"}, "ground_state": {"method": "r²SCAN", "program": "dft", "energy_above_hull_meV_per_atom": 0, "magnetic_order": "none"}, "notes_on_the_results": {"notes": ["Of the 5.12 that the ions add to the mean permittivity, 0.83 comes from the vibration at 447 cm⁻¹ (kinetic energy 70% O and 23% Si), 0.60 from that at 293 cm⁻¹ (62% O, 24% Sc and 13% Si) and 0.49 from that at 109 cm⁻¹ (66% Na and 25% O). The polar vibrations' mean frequency, weighted by what each adds and taken over inverse squares, is 244 cm⁻¹.", "The lowest optical vibration's kinetic energy is 82% Na, and the highest one's 88% O and 12% Si.", "The structure's symmetry forbids piezoelectricity."]}, "run_times": {"this_property": ["r²SCAN DFPT Γ-point phonons, permittivity and Born charges with their ground state (20 atoms, 45 k-points, further k-points of its own for the field's response): 31 s on 16 vCPUs (AMD EPYC)."]}}